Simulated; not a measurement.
{"formula": "TlHgRuCl6", "space_group": "C2", "property": "Mössbauer parameters", "of": {"nucleus": "99Ru"}, "method": {"name": "r²SCAN+rVV10", "program": "dft", "known_error": "In our tests its isomer shifts missed 11 measured ones by 0.06 mm/s on average, of a range of 1.9."}, "notes": ["The parameters are for atoms at rest. Velocities are for the γ ray of 89.4 keV. The coupling is eQVzz, for the excited level's tabulated quadrupole moment Q of +231 mb (Stone, IAEA, INDC(NDS)-0833, 2021).", "The hyperfine field rests on the calculated magnetic order, leaves out its orbital and dipolar parts, which can be as large, and isn't given as a value. In our tests on two oxides, with parallel spins, it was 0.9 and 2.9 times the measured one.", "The isomer shift is against Ru metal, from the density at the nucleus by a straight line that is fitted to the measured shifts of 11 sites. Four of those are complex ions, which we calculated in salts of our own choice. We haven't compared this nucleus's calculated couplings with measured ones.", "Spin–orbit coupling is left out, which can move the gradients at and beside Tl and Hg. In our tests it moved some heavy elements' by next to nothing, and Bi's in Bi₂Se₃ by over half.", "The gradients are those of the magnetic state, whose order, uneven filling of the orbitals or slight distortion can give a site a gradient or an asymmetry that the structure's symmetry forbids.", "The gradient at Ru depends on how its open d shell is filled, which spin–orbit coupling, left out here, can change. In our tests on four salts of Fe with nearly degenerate d orbitals, the splittings were mostly 1.6 to 3 times too large.", "The remaining notes are on the crystal's structure and ground state.", "Without a U, the gap in r²SCAN+rVV10 of a compound with moments on an open d shell can be several times too narrow.", "The magnetic orders were compared without spin–orbit coupling, which is strong on Ru, and can change which is lowest.", "r²SCAN+rVV10 can choose the wrong magnetic order, or give one to a crystal that really has none."], "caution": "The crystal's structure or ground state is in some doubt; see the notes after the results.", "structure": {"cell": {"a": 14.079, "b": 10.878, "c": 6.899, "beta": 115.16}, "sites": [["Tl", "2a", 0, 0, 0], ["Tl", "2b", 0, 0.3792, 0.5], ["Hg", "4c", 0.2279, 0.7501, 0.6661], ["Ru", "4c", 0.2498, 0.0995, 0.8001], ["Cl", "4c", 0.1365, 0.1233, 0.4343], ["Cl", "4c", 0.1374, 0.5903, 0.8275], ["Cl", "4c", 0.1401, 0.2239, 0.8981], ["Cl", "4c", 0.1451, 0.4596, 0.2825], ["Cl", "4c", 0.1473, 0.9303, 0.8061], ["Cl", "4c", 0.15, 0.7627, 0.2429]], "relaxed_in": "r²SCAN+rVV10", "starting_structure": "a calculated one from the Alexandria database"}, "values": {"sites": {"Ru": {"isomer_shift_mm_per_s": -0.61, "quadrupole_coupling_mm_per_s": 1.18, "Vzz_1e21_V_per_m2": 15.3, "asymmetry": 0.56, "Vzz_axis": "at 52° to its shortest bond (to Cl)", "contact_hyperfine_field_T": null}}}, "ground_state": {"method": "r²SCAN+rVV10", "program": "dft", "energy_above_hull_meV_per_atom": 47, "magnetic_order": "ferromagnetic", "kind_of_order_is_decided_in_this_method": false}, "notes_on_the_results": {"notes": ["At Ru the calculation gives a contact hyperfine field of −18.2 T, counted as positive along the crystal's net spin moment.", "By Löwdin's projections, Ru's d orbitals hold 6.78 electrons, and dxy + dx²−y² − (dxz + dyz)/2 − dz² is +0.46, with z along the axis of Vzz. These counts move charge from anions to cations, so they compare only between sites with like neighbours, and to about 0.03 electron. A positive imbalance makes Vzz more positive, but uneven p orbitals, which aren't counted, often outweigh it.", "The remaining notes are on the crystal's structure and ground state.", "The crystal's relaxation began in space group P312 with 9 atoms in the primitive cell, and didn't keep that symmetry.", "The magnetic order is undecided, since an order that lay near or below parallel spins in rougher runs has no final run on this structure."]}, "run_times": {"this_property": ["r²SCAN+rVV10 single point with electric field gradients (36 atoms, 48 k-points, spin-polarised): 6.3 min on 16 vCPUs (Intel Xeon).", "r²SCAN+rVV10 single point (36 atoms, 48 k-points, spin-polarised): 5.1 min on 16 vCPUs (Intel Xeon).", "Together these used 3.0 vCPU-hours."]}}